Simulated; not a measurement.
{"formula": "Cu2MgO4", "space_group": "I4_1/a", "property": "point defect", "of": {"defect": "Al on Mg's site"}, "method": {"name": "r²SCAN supercell at one k-point, searched from several starting structures in PBEsol, corrected for its size, and set against HSE06's band edges", "program": "VASP 6.6.1, with our DFT code for the band edges and the permittivity, and pydefect 0.10.1 for the correction"}, "notes": ["Charges from +1 to −1 were calculated, in a supercell of 84 atoms whose images lie 9.7 Å apart. There, at one mean-value k-point, away from Γ, VASP relaxed eleven defect structures with PBEsol, and then, with r²SCAN, the best at each charge that the defect held. A relaxation stops, often at its first step in the second functional, once it is predicted to gain under 4 meV more in the first or 8 meV in the second, and that gain is counted. One that runs out of steps may have up to 50 meV left. The size correction (after Kumagai and Oba) uses a static permittivity of 11 to 24 by axis.", "Only the nearest neighbours are listed, so longer bonds may be left out.", "The remaining notes are on the crystal's structure and ground state.", "In our tests on oxides and fluorides of Cu or Ag that is beyond divalent, the gap in r²SCAN was typically 45 to 65% narrower than HSE06's, which may itself be too wide."], "caution": "Some of these results are doubtful; see the notes after them.", "values": {"host_band_gap_eV": 2.12, "stable_charges": [1, 0], "transition_levels": [{"charges": "+1/0", "above_valence_band_eV": 2.0, "below_conduction_band_eV": 0.12, "kind": "shallow donor"}], "formation_energy_with_fermi_level_at_valence_band_top_eV": {"+1": -0.2, "0": 1.79}, "formation_energy_with_fermi_level_in_mid_gap_eV": 0.85, "growth_for_these_energies": {"chemical_potentials_from_elements_at_0_K_eV": {"Al": -8.42, "Mg": -5.95}, "in_equilibrium_with": ["the phases into which the crystal would decompose, in its place", "solid MgO from the Materials Project", "solid MgAl₂O₄ from the Materials Project"]}}, "structure": {"origin_choice": 2, "cell": {"a": 5.368, "c": 9.313}, "sites": [["Cu", "8c", 0, 0, 0], ["Mg", "4b", 0, 0.25, 0.625], ["O", "16f", 0.1569, 0.0468, 0.8272]], "relaxed_in": "r²SCAN", "starting_structure": "a calculated one from the Alexandria database"}, "ground_state": {"method": "r²SCAN", "program": "our DFT code", "energy_above_hull_meV_per_atom": 12, "magnetic_order": "none"}, "notes_on_the_results": {"notes": ["Aligned by the mean electrostatic potential, HSE06's valence-band top lies 0.93 eV below r²SCAN's, and its conduction-band bottom 0.33 eV above r²SCAN's, whose gap is 0.86 eV with the supercell's settings. Unless it is said below, a deep level stays put while those edges move, so its depth changes by that edge's shift.", "The level (+1/0) is shallow: no deeper state of its electron was found by a search that began in PBEsol, and a hydrogen-like model with a calculated band mass of 1.9 free-electron masses binds it by roughly 0.12 eV.", "At a charge of +1, it has 6 O at 1.97 to 2.07 Å, where Mg had 8 O at 2.19 to 2.33 Å (of which 2 O are now 2.55 Å away).", "By these energies the crystal can't form from O₂ at 1000 K and 1 bar (−1.10 eV for O), so, of the growths that its competing phases allow, the one that needs the least of that gas is taken, whether or not it is the best. These energies put the crystal 10 meV per atom above its competing phases of other formulas, which is within the functional's error, so it is taken as level with them, which narrows the chemical potentials' range or fixes them.", "At a charge of −1 the extra electrons spread widely from each of the search's usual starting structures that settled in PBEsol, whose conduction band lies too low. So four distorted starting structures were relaxed again at a k-point where that band lies 0.20 eV higher. None gave a settled structure with those electrons localised in the gap. A DX centre isn't ruled out.", "With the Fermi level less than 0.20 eV above the valence-band top its energy is below zero, so it would form until it had pushed the Fermi level back."], "on_the_method": {"known_error": "Twenty donors' levels were 0.15 eV from measured ones on average, but the seven deeper than 0.1 eV were 0.4 off and the worst 1.4; formation energies were 0.5 eV off for Schottky and Frenkel pairs, nearly all in halides, and a like calculation of neutral oxygen vacancies was 0.8 eV off."}}, "run_times": {"this_property": ["Our DFT code, r²SCAN single point (14 atoms, 75 k-points): 3 s on 4 vCPUs (AMD EPYC).", "Our DFT code, HSE06 single point with band energies (14 atoms, 5×5×5 k-mesh, bands at 1 k-point): 47 s on 16 vCPUs (Intel Xeon).", "Our DFT code, r²SCAN single point with band energies (14 atoms, 128 k-points, bands at 4 k-points): 4 s on 4 vCPUs (AMD EPYC).", "Our DFT code, r²SCAN DFPT Γ-point phonons, permittivity and Born charges with their ground state (14 atoms, 6×6×6 k-mesh, further k-points of its own for the field's response): 47 s on 16 vCPUs (AMD EPYC).", "pydefect, finite-size charge corrections, 9 runs: 2 s each on 4 vCPUs, summing to 18 s.", "Its runs, timed or not, include those on the perfect crystal, and any on an element, but not those behind its hull of competing phases."]}}